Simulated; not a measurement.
{"formula": "TbVO4", "space_group": "I4_1/amd", "property": "the elastic constants, and the bulk, shear and Young's moduli", "method": {"name": "small strains, starting from the crystal as relaxed in vdW-DF3-opt2", "program": "VASP 6.6.1", "run_in": "vdW-DF3-opt2", "as_run": ["VASP strained the relaxed crystal, in vdW-DF3-opt2."], "in_general": "The cell is strained slightly along each independent direction, its atoms are relaxed, and the elastic constants are read from the stresses, in the ground state's own method and magnetic order. The moduli are Hill's means for a dense polycrystal at 0 K. They say how a perfect crystal gives at first, and nothing of when it yields or breaks. Our DFT code, VASP or ABINIT gives the forces and stresses, and our own scripts fit the constants to them. Outside our DFT code they also relax the atoms, and they correct VASP's stress for its cutoff.", "caveats": ["Our PAW files hold the 4f electrons of Tb in the core, as those of a trivalent ion, so its 4f moments and levels are left out unless a method treats that shell by name."]}, "notes": ["VASP strained the relaxed crystal, in vdW-DF3-opt2."], "caution": "Some of these results are doubtful; see the notes after them.", "values": {"bulk_modulus_in_GPa": 139, "shear_modulus_in_GPa": 51, "Young's_modulus_in_GPa": 135}, "structure": {"origin_choice": 2, "cell": {"a": 7.16, "c": 6.295}, "sites": [["Tb", "4a", 0, 0.75, 0.125], ["V", "4b", 0, 0.25, 0.375], ["O", "16h", 0, 0.0659, 0.2009]], "relaxed_in": "vdW-DF3-opt2", "starting_structure": "a measured one from the Crystallography Open Database"}, "notes_on_the_results": {"notes": ["Elastic constants in GPa (atoms relaxed under strains of about 1%, x along a and y in the plane of a and b): C₁₁ = 255, C₁₂ = 49.0, C₁₃ = 85.1, C₃₃ = 314, C₄₄ = 45.8, C₆₆ = 15.9.", "A polycrystal, by Hill's mean: bulk modulus 139 GPa, shear modulus 50.7 GPa, Young's modulus 135 GPa, Poisson's ratio 0.34. The crystal is so anisotropic that the mean is only a rough guide, since Reuss's and Voigt's bounds put the shear modulus between 39.5 and 61.8 GPa."]}, "run_times": {"this_calculation": ["The learned potential PET-OMat, finite-difference Hessian to precondition DFT's relaxation, 4 runs (12 atoms): 10 to 17 s each on 4 vCPUs (AMD EPYC), summing to 52 s.", "VASP, vdW-DF3-opt2 relaxation in a fixed cell for the elastic constants, 4 runs (12 atoms, 5×5×5 k-mesh): from 2.6 min to 5.2 min (both of those: 3 steps) on 16 vCPUs, summing to 16 min.", "Together these used 4.4 vCPU-hours."]}}